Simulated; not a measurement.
{"formula": "CaMnGeO4", "space_group": "Pnma", "property": "infrared spectrum", "method": {"name": "r²SCAN+U (U = 1.7 eV on Mn), from the harmonic vibrations at Γ and the Born charges, with those charges from Berry phases, and with the electronic permittivity in HSE06", "program": "dft", "known_error": "In our tests of r²SCAN on 200 measured infrared and Raman lines of 41 crystals, half of the frequencies were within 1.6% and nine in ten within 7%, soft ones worst, but no intensity was compared with a measurement; none of those tests was on a magnet."}, "notes": ["In our tests HSE06's electronic permittivity was 5% below the measured one in MnO, and 7 to 25% below PBEsol+U's in four oxides.", "By symmetry, the optical modes are 11Ag + 7B1g + 11B2g + 7B3g, seen in Raman spectra alone; 13B1u + 9B2u + 13B3u, seen in infrared spectra alone; and 10Au, seen in neither.", "Only a few kinds of bond are examined in naming a mode's motion, so it may also stretch others.", "The lines are at their harmonic, transverse frequencies. Stability away from Γ wasn't calculated. Intensities are areas, averaged over directions and for a mole of the formula as it's written. A relative one has the largest as 100, and is null where symmetry forbids the line. Brackets give the direction of the field that is absorbed. Only the main shares of the kinetic energy are given.", "The remaining notes are on the crystal's structure and ground state.", "In our tests on oxides of divalent Mn or Ni, the gap in r²SCAN with a U was mostly too narrow, by up to 1.8 eV.", "r²SCAN+U can choose the wrong magnetic order, or give one to a crystal that really has none."], "caution": "Some of these results are doubtful; see the notes after them.", "values": {"infrared_active_lines": 35, "strongest_line_cm-1": 338, "its_intensity_km_per_mol": 572, "total_intensity_km_per_mol": 3810, "highest_polar_longitudinal_frequency_cm-1": 814, "lines": [{"frequency_cm-1": 64, "symmetry": "Au", "relative_intensity": null, "raman_active": false, "kinetic_energy": "Mn 48%, Ge 25%, O 21%"}, {"frequency_cm-1": 89, "symmetry": "B3u (∥ a)", "relative_intensity": 0, "raman_active": false, "kinetic_energy": "Mn 40%, Ge 36%, O 23%", "motion": "shifts GeO₄ groups"}, {"frequency_cm-1": 109, "symmetry": "B2u (∥ b)", "relative_intensity": 0, "raman_active": false, "kinetic_energy": "Mn 84%"}, {"frequency_cm-1": 110, "symmetry": "Au", "relative_intensity": null, "raman_active": false, "kinetic_energy": "Mn 61%, Ge 24%"}, {"frequency_cm-1": 112, "symmetry": "B3g", "relative_intensity": null, "raman_active": true, "kinetic_energy": "Ca 46%, Ge 29%, O 25%"}, {"frequency_cm-1": 118, "symmetry": "Ag", "relative_intensity": null, "raman_active": true, "kinetic_energy": "Ge 37%, Ca 34%, O 30%", "motion": "shifts GeO₄ groups"}, {"frequency_cm-1": 127, "symmetry": "B1u (∥ c)", "relative_intensity": 0, "raman_active": false, "kinetic_energy": "Mn 55%, Ge 22%, O 21%"}, {"frequency_cm-1": 131, "symmetry": "B2g", "relative_intensity": null, "raman_active": true, "kinetic_energy": "Ge 57%, O 22%, Ca 20%", "motion": "shifts GeO₄ groups"}, {"frequency_cm-1": 132, "symmetry": "Ag", "relative_intensity": null, "raman_active": true, "kinetic_energy": "Ge 49%, Ca 29%, O 22%", "motion": "shifts GeO₄ groups"}, {"frequency_cm-1": 133, "symmetry": "Au", "relative_intensity": null, "raman_active": false, "kinetic_energy": "Mn 87%"}, {"frequency_cm-1": 142, "symmetry": "B2u (∥ b)", "relative_intensity": 2, "raman_active": false, "kinetic_energy": "Mn 95%"}, {"frequency_cm-1": 149, "symmetry": "B1g", "relative_intensity": null, "raman_active": true, "kinetic_energy": "Ge 60%, Ca 21%, O 19%", "motion": "shifts GeO₄ groups"}, {"frequency_cm-1": 150, "symmetry": "B3u (∥ a)", "relative_intensity": 6, "raman_active": false, "kinetic_energy": "Mn 68%, Ge 25%"}, {"frequency_cm-1": 152, "symmetry": "B1u (∥ c)", "relative_intensity": 0, "raman_active": false, "kinetic_energy": "Mn 43%, Ge 41%"}, {"frequency_cm-1": 171, "symmetry": "B1u (∥ c)", "relative_intensity": 1, "raman_active": false, "kinetic_energy": "Mn 50%, Ca 40%"}, {"frequency_cm-1": 176, "symmetry": "B2g", "relative_intensity": null, "raman_active": true, "kinetic_energy": "Ge 49%, O 30%, Ca 21%", "motion": "shifts GeO₄ groups"}, {"frequency_cm-1": 179, "symmetry": "B3g", "relative_intensity": null, "raman_active": true, "kinetic_energy": "O 86%", "motion": "turns GeO₄ groups"}, {"frequency_cm-1": 184, "symmetry": "B2u (∥ b)", "relative_intensity": 4, "raman_active": false, "kinetic_energy": "Ca 52%, Mn 24%, O 19%"}, {"frequency_cm-1": 188, "symmetry": "B3u (∥ a)", "relative_intensity": 0, "raman_active": false, "kinetic_energy": "Ca 64%, Mn 23%"}, {"frequency_cm-1": 200, "symmetry": "B1g", "relative_intensity": null, "raman_active": true, "kinetic_energy": "O 97%", "motion": "turns GeO₄ groups"}, {"frequency_cm-1": 206, "symmetry": "Au", "relative_intensity": null, "raman_active": false, "kinetic_energy": "Mn 44%, Ca 40%"}, {"frequency_cm-1": 210, "symmetry": "B1u (∥ c)", "relative_intensity": 0, "raman_active": false, "kinetic_energy": "Ca 65%, Mn 16%"}, {"frequency_cm-1": 217, "symmetry": "Ag", "relative_intensity": null, "raman_active": true, "kinetic_energy": "Ca 44%, Ge 31%, O 25%"}, {"frequency_cm-1": 228, "symmetry": "B2g", "relative_intensity": null, "raman_active": true, "kinetic_energy": "Ca 54%, O 26%, Ge 21%"}, {"frequency_cm-1": 228, "symmetry": "B3g", "relative_intensity": null, "raman_active": true, "kinetic_energy": "Ca 38%, O 32%, Ge 29%"}, {"frequency_cm-1": 229, "symmetry": "B3u (∥ a)", "relative_intensity": 0, "raman_active": false, "kinetic_energy": "Mn 63%, Ca 21%"}, {"frequency_cm-1": 235, "symmetry": "B2u (∥ b)", "relative_intensity": 3, "raman_active": false, "kinetic_energy": "O 85%", "motion": "turns GeO₄ groups"}, {"frequency_cm-1": 237, "symmetry": "Au", "relative_intensity": null, "raman_active": false, "kinetic_energy": "O 88%", "motion": "turns GeO₄ groups"}, {"frequency_cm-1": 240, "symmetry": "B1g", "relative_intensity": null, "raman_active": true, "kinetic_energy": "Ca 46%, O 43%"}, {"frequency_cm-1": 243, "symmetry": "B1u (∥ c)", "relative_intensity": 46, "raman_active": false, "kinetic_energy": "Mn 32%, Ca 27%, O 21%"}, {"frequency_cm-1": 249, "symmetry": "Ag", "relative_intensity": null, "raman_active": true, "kinetic_energy": "Ca 71%, Ge 15%"}, {"frequency_cm-1": 253, "symmetry": "B2u (∥ b)", "relative_intensity": 24, "raman_active": false, "kinetic_energy": "Mn 62%, O 19%, Ge 15%", "motion": "stretches Mn–O"}, {"frequency_cm-1": 262, "symmetry": "Ag", "relative_intensity": null, "raman_active": true, "kinetic_energy": "O 88%", "motion": "turns GeO₄ groups"}, {"frequency_cm-1": 267, "symmetry": "Au", "relative_intensity": null, "raman_active": false, "kinetic_energy": "Mn 42%, O 36%, Ca 17%", "motion": "stretches Mn–O"}, {"frequency_cm-1": 269, "symmetry": "B2g", "relative_intensity": null, "raman_active": true, "kinetic_energy": "O 86%", "motion": "turns GeO₄ groups"}, {"frequency_cm-1": 271, "symmetry": "B3u (∥ a)", "relative_intensity": 51, "raman_active": false, "kinetic_energy": "Ca 63%, O 30%"}, {"frequency_cm-1": 272, "symmetry": "B3g", "relative_intensity": null, "raman_active": true, "kinetic_energy": "O 91%", "motion": "stretches Mn–O"}, {"frequency_cm-1": 276, "symmetry": "B2g", "relative_intensity": null, "raman_active": true, "kinetic_energy": "Ca 70%, O 19%"}, {"frequency_cm-1": 291, "symmetry": "B1g", "relative_intensity": null, "raman_active": true, "kinetic_energy": "O 77%, Ca 22%"}, {"frequency_cm-1": 292, "symmetry": "B3u (∥ a)", "relative_intensity": 11, "raman_active": false, "kinetic_energy": "Mn 55%, O 31%", "motion": "stretches Mn–O"}, {"frequency_cm-1": 306, "symmetry": "B1u (∥ c)", "relative_intensity": 11, "raman_active": false, "kinetic_energy": "O 65%, Mn 30%"}, {"frequency_cm-1": 310, "symmetry": "B1u (∥ c)", "relative_intensity": 9, "raman_active": false, "kinetic_energy": "Mn 37%, Ca 32%, O 24%"}, {"frequency_cm-1": 319, "symmetry": "B2u (∥ b)", "relative_intensity": 1, "raman_active": false, "kinetic_energy": "O 81%", "motion": "turns GeO₄ groups"}, {"frequency_cm-1": 321, "symmetry": "B3u (∥ a)", "relative_intensity": 8, "raman_active": false, "kinetic_energy": "O 71%"}, {"frequency_cm-1": 327, "symmetry": "Au", "relative_intensity": null, "raman_active": false, "kinetic_energy": "O 87%", "motion": "turns GeO₄ groups"}, {"frequency_cm-1": 338, "symmetry": "B2u (∥ b)", "relative_intensity": 100, "raman_active": false, "kinetic_energy": "O 84%", "motion": "bends GeO₄ groups"}, {"frequency_cm-1": 345, "symmetry": "Ag", "relative_intensity": null, "raman_active": true, "kinetic_energy": "O 89%", "motion": "bends GeO₄ groups"}, {"frequency_cm-1": 346, "symmetry": "Au", "relative_intensity": null, "raman_active": false, "kinetic_energy": "O 65%, Ca 18%", "motion": "bends GeO₄ groups"}, {"frequency_cm-1": 349, "symmetry": "B1g", "relative_intensity": null, "raman_active": true, "kinetic_energy": "O 96%", "motion": "bends GeO₄ groups"}, {"frequency_cm-1": 350, "symmetry": "B2g", "relative_intensity": null, "raman_active": true, "kinetic_energy": "O 94%", "motion": "bends GeO₄ groups"}, {"frequency_cm-1": 357, "symmetry": "B3u (∥ a)", "relative_intensity": 51, "raman_active": false, "kinetic_energy": "O 71%, Ge 21%", "motion": "bends GeO₄ groups"}, {"frequency_cm-1": 358, "symmetry": "B3g", "relative_intensity": null, "raman_active": true, "kinetic_energy": "O 92%", "motion": "bends GeO₄ groups"}, {"frequency_cm-1": 380, "symmetry": "Au", "relative_intensity": null, "raman_active": false, "kinetic_energy": "O 92%", "motion": "bends GeO₄ groups"}, {"frequency_cm-1": 382, "symmetry": "B2u (∥ b)", "relative_intensity": 4, "raman_active": false, "kinetic_energy": "O 94%", "motion": "bends GeO₄ groups"}, {"frequency_cm-1": 387, "symmetry": "B1u (∥ c)", "relative_intensity": 2, "raman_active": false, "kinetic_energy": "O 90%", "motion": "bends GeO₄ groups"}, {"frequency_cm-1": 411, "symmetry": "Ag", "relative_intensity": null, "raman_active": true, "kinetic_energy": "O 87%", "motion": "bends GeO₄ groups"}, {"frequency_cm-1": 412, "symmetry": "B3u (∥ a)", "relative_intensity": 0, "raman_active": false, "kinetic_energy": "O 88%", "motion": "bends GeO₄ groups"}, {"frequency_cm-1": 412, "symmetry": "B1u (∥ c)", "relative_intensity": 5, "raman_active": false, "kinetic_energy": "O 88%", "motion": "bends GeO₄ groups"}, {"frequency_cm-1": 417, "symmetry": "B1u (∥ c)", "relative_intensity": 90, "raman_active": false, "kinetic_energy": "O 75%, Ge 22%", "motion": "bends GeO₄ groups"}, {"frequency_cm-1": 434, "symmetry": "B3u (∥ a)", "relative_intensity": 0, "raman_active": false, "kinetic_energy": "O 73%, Ge 21%", "motion": "bends GeO₄ groups"}, {"frequency_cm-1": 449, "symmetry": "Ag", "relative_intensity": null, "raman_active": true, "kinetic_energy": "O 80%, Ge 18%", "motion": "bends GeO₄ groups"}, {"frequency_cm-1": 457, "symmetry": "B3g", "relative_intensity": null, "raman_active": true, "kinetic_energy": "O 92%", "motion": "bends GeO₄ groups"}, {"frequency_cm-1": 458, "symmetry": "B2g", "relative_intensity": null, "raman_active": true, "kinetic_energy": "O 85%", "motion": "bends GeO₄ groups"}, {"frequency_cm-1": 465, "symmetry": "B1g", "relative_intensity": null, "raman_active": true, "kinetic_energy": "O 87%", "motion": "bends GeO₄ groups"}, {"frequency_cm-1": 472, "symmetry": "B2g", "relative_intensity": null, "raman_active": true, "kinetic_energy": "O 74%", "motion": "bends GeO₄ groups"}, {"frequency_cm-1": 656, "symmetry": "Ag", "relative_intensity": null, "raman_active": true, "kinetic_energy": "O 84%, Ge 16%", "motion": "stretches Ge–O antisymmetrically"}, {"frequency_cm-1": 660, "symmetry": "B2g", "relative_intensity": null, "raman_active": true, "kinetic_energy": "O 83%, Ge 17%", "motion": "stretches Ge–O antisymmetrically"}, {"frequency_cm-1": 676, "symmetry": "B3u (∥ a)", "relative_intensity": 59, "raman_active": false, "kinetic_energy": "O 84%", "motion": "stretches Ge–O antisymmetrically"}, {"frequency_cm-1": 688, "symmetry": "B2u (∥ b)", "relative_intensity": 86, "raman_active": false, "kinetic_energy": "O 83%, Ge 17%", "motion": "stretches Ge–O antisymmetrically"}, {"frequency_cm-1": 689, "symmetry": "B3g", "relative_intensity": null, "raman_active": true, "kinetic_energy": "O 82%, Ge 18%", "motion": "stretches Ge–O antisymmetrically"}, {"frequency_cm-1": 696, "symmetry": "Au", "relative_intensity": null, "raman_active": false, "kinetic_energy": "O 82%, Ge 18%", "motion": "stretches Ge–O antisymmetrically"}, {"frequency_cm-1": 699, "symmetry": "B1g", "relative_intensity": null, "raman_active": true, "kinetic_energy": "O 81%, Ge 19%", "motion": "stretches Ge–O antisymmetrically"}, {"frequency_cm-1": 722, "symmetry": "B1u (∥ c)", "relative_intensity": 0, "raman_active": false, "kinetic_energy": "O 88%", "motion": "stretches Ge–O"}, {"frequency_cm-1": 735, "symmetry": "B3u (∥ a)", "relative_intensity": 1, "raman_active": false, "kinetic_energy": "O 96%", "motion": "stretches Ge–O"}, {"frequency_cm-1": 736, "symmetry": "Ag", "relative_intensity": null, "raman_active": true, "kinetic_energy": "O 99%", "motion": "stretches Ge–O symmetrically"}, {"frequency_cm-1": 737, "symmetry": "B1u (∥ c)", "relative_intensity": 39, "raman_active": false, "kinetic_energy": "O 90%", "motion": "stretches Ge–O"}, {"frequency_cm-1": 739, "symmetry": "B2g", "relative_intensity": null, "raman_active": true, "kinetic_energy": "O 95%", "motion": "stretches Ge–O"}, {"frequency_cm-1": 748, "symmetry": "B1u (∥ c)", "relative_intensity": 44, "raman_active": false, "kinetic_energy": "O 82%, Ge 17%", "motion": "stretches Ge–O antisymmetrically"}, {"frequency_cm-1": 748, "symmetry": "Ag", "relative_intensity": null, "raman_active": true, "kinetic_energy": "O 83%, Ge 17%", "motion": "stretches Ge–O antisymmetrically"}, {"frequency_cm-1": 749, "symmetry": "B3u (∥ a)", "relative_intensity": 4, "raman_active": false, "kinetic_energy": "O 83%, Ge 17%", "motion": "stretches Ge–O antisymmetrically"}, {"frequency_cm-1": 760, "symmetry": "B2g", "relative_intensity": null, "raman_active": true, "kinetic_energy": "O 86%", "motion": "stretches Ge–O"}]}, "structure": {"cell": {"a": 11.311, "b": 6.534, "c": 5.103}, "sites": [["Ca", "4c", 0.2238, 0.25, 0.4885], ["Mn", "4a", 0, 0, 0], ["Ge", "4c", 0.4131, 0.25, 0.9248], ["O", "4c", 0.053, 0.25, 0.7372], ["O", "4c", 0.4148, 0.25, 0.2662], ["O", "8d", 0.1545, 0.5368, 0.2729]], "relaxed_in": "r²SCAN+U (U = 1.7 eV on Mn)", "starting_structure": "a calculated one from the Materials Project"}, "ground_state": {"method": "r²SCAN+U", "program": "dft", "energy_above_hull_meV_per_atom": 0, "magnetic_order": "antiferromagnetic"}, "notes_on_the_results": {"notes": ["The second strongest line, at 417 cm⁻¹, is 90% as strong as the strongest, so a small error could make them change places.", "The Born charges, as means over directions and each element's atoms, are 2.43 for Ca, 2.28 for Mn, 2.91 for Ge and −1.90 for O. A line's dipole needn't follow from the mean Born charges, since their principal values run from 1.59 to 2.81 for Mn and from −2.64 to −1.43 for O.", "The remaining notes are on the crystal's structure and ground state.", "In rougher runs, whose k-points may differ, another magnetic order lies only 1.8 meV per Mn above the one that is given, and has a gap in r²SCAN+U that is about 0.3 eV narrower."]}, "run_times": {"this_property": ["r²SCAN+U finite-difference Γ-point phonons with their ground state (28 atoms, 40 k-points, spin-polarised): 11 min on 16 vCPUs (AMD EPYC).", "r²SCAN+U single point with Berry-phase polarisation, 26 runs (28 atoms, 90 k-points, spin-polarised): 26 to 72 s each on 16 vCPUs (AMD EPYC), summing to 20 min.", "HSE06 single point (28 atoms, 12 k-points, spin-polarised): 45 s on 16 vCPUs (AMD EPYC).", "HSE06 DFPT permittivity and Born charges with their ground state (28 atoms, 12 k-points, further k-points of its own for the field's response, spin-polarised): 7.8 min on 32 vCPUs (AMD EPYC).", "Together these used 13 vCPU-hours."]}}